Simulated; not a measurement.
{"formula": "MgAsSe3", "space_group": "R-3", "property": "one free layer's structure and bands, and the energy to peel it off the crystal", "method": {"name": "r²SCAN+rVV10, with HSE06 for the gap that is marked so", "program": "dft", "known_error": "In our tests its exfoliation energies lay within the wide scatter of measurements for three crystals and 35% under the one measurement for a fourth, the gaps of 11 monolayers were on average a fifth narrower than tunnelling spectra give on a substrate (which itself narrows them), and the ionisation energies of three dichalcogenides were within 0.15 eV of the usual values on a substrate, so that with the narrow gaps their affinities came out 0.4 to 0.6 eV too large, while wide-gap BN's ionisation energy was 1.5 eV too small. Those tests were all without HSE06."}, "notes": ["The layer's values leave out spin–orbit coupling.", "The shortest contact between the crystal's layers is Se–Se.", "The layer was relaxed with about 14 Å of vacuum between its images, keeping its symmetry, and wasn't tested for distortions or unstable vibrations. Its cell is converged to about 0.3% by its stress, with any steps made between relaxations in fixed cells.", "The space group and the ground state are the bulk crystal's, as are the sizes of the errors in the later notes, though their warnings about the method hold for the layer too.", "The remaining notes are on the crystal's structure and ground state.", "The gap in r²SCAN+rVV10 is typically 20 to 30% too narrow, by our tests."], "caution": "Some of these results are doubtful; see the notes after them.", "values": {"exfoliation_energy_meV_per_Å2": 16.1, "exfoliation_energy_meV_per_atom": 59, "layer_band_gap_eV": 1.78, "layer_gap_is_direct": true, "layer_valence_top_at": "K", "layer_conduction_bottom_at": "K", "layer_band_gap_hse06_eV": 2.41, "layer_ionisation_energy_eV": 6.38, "layer_electron_affinity_eV": 4.6, "layer_magnetic_order": "none", "layer_thickness_between_outermost_nuclei_Å": 3.51, "layer_strain_when_freed_percent": 0.0, "layer_spacing_in_the_crystal_Å": 6.79, "shortest_contact_between_layers_Å": 3.91}, "structure": {"free_layer": {"layer_group_in_its_standard_setting": "p-31m", "cell": {"a": 6.5, "b": 6.5, "gamma": 120.0}, "columns": ["element", "x", "y", "height_Å"], "atoms": [["Mg", 0.3333, 0.6667, 0.0], ["Mg", 0.6667, 0.3333, 0.0], ["As", 0.0, 0.0, -1.21], ["As", 0.0, 0.0, 1.21], ["Se", 0.0, 0.6546, -1.755], ["Se", 0.3454, 0.3454, -1.755], ["Se", 0.6546, 0.0, -1.755], ["Se", 0.0, 0.3454, 1.755], ["Se", 0.3454, 0.0, 1.755], ["Se", 0.6546, 0.6546, 1.755]], "relaxed_in": "r²SCAN+rVV10"}, "bulk_crystal": {"cell": {"a": 6.5, "c": 20.369}, "sites": [["Mg", "6c", 0, 0, 0.1672], ["As", "6c", 0, 0, 0.4405], ["Se", "18f", 0.0018, 0.3468, 0.5861]], "relaxed_in": "r²SCAN+rVV10", "starting_structure": "a calculated one from the Alexandria database"}}, "ground_state": {"method": "r²SCAN+rVV10", "program": "dft", "energy_above_hull_meV_per_atom": 53, "magnetic_order": "none"}, "notes_on_the_results": {"notes": ["Where the edges lie is less sure than the gap, since other valleys may come close.", "In HSE06, by the DFT code, at the same positions and without spin–orbit coupling, the layer's gap is 2.41 eV, direct or nearly so. The crystal's gap in HSE06 is 2.32 eV."]}, "run_times": {"this_property": ["r²SCAN+rVV10 single point, 8 runs (10 atoms): from 8 s to 24 s (both of those: 4×4×4 k-mesh) on 4 vCPUs (AMD EPYC), summing to 1.9 min.", "r²SCAN+rVV10 relaxation in a fixed cell, 2 runs (10 atoms, 16 k-points, cell with vacuum): 10 s (4 steps) and 11 s (5 steps) on 4 vCPUs (AMD EPYC).", "r²SCAN+rVV10 single point with band energies (10 atoms, 16 k-points, bands at 18 k-points, cell with vacuum): 19 s on 4 vCPUs (AMD EPYC).", "r²SCAN+rVV10 single point with band energies (10 atoms, 16 k-points, bands at 36 k-points, cell with vacuum): 9 s on 16 vCPUs (AMD EPYC).", "HSE06 single point with band energies (10 atoms, 32 k-points, bands at 4 k-points, cell with vacuum): 35 s on 32 vCPUs (AMD EPYC).", "HSE06 single point with band energies (10 atoms, 50 k-points, bands at 7 k-points): 35 s on 16 vCPUs (AMD EPYC).", "Together these used 41 vCPU-minutes."]}}